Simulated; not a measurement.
{"formula": "NaSeO2Br", "space_group": "P2_1/m", "property": "Bader charges", "method": {"name": "r²SCAN, with Bader's analysis of the density", "program": "our DFT code", "known_error": "In our tests on over 100 crystals, our DFT code's and VASP's mean charges of an element differed by 0.01 e in the median, and by about 0.3 e at most, in perchlorates, where our DFT code's match a calculation with all the electrons."}, "notes": ["Sites are numbered by element in the order of the structure's list, and are given only where an element's atoms differ by 0.05 e or more.", "A Bader charge is not an oxidation state: in a salt it's usually smaller, and in an alloy it also counts how the atoms share the space.", "Our own script averages the atoms' charges, and gives any maximum of the density on a bond between two like atoms of a non-metal or metalloid to those atoms.", "The remaining notes are on the crystal's structure and ground state.", "The gap in r²SCAN is typically 20 to 30% too narrow, by our tests."], "values": {"mean_charges_e": {"Na": 0.89, "Se": 2.0, "Br": -0.73, "O": -1.08}, "charges_of_unlike_sites_e": {"O1": -1.01, "O2": -1.14}, "mean_basin_volumes_Å3": {"Na": 9.1, "Se": 13.6, "Br": 38.5, "O": 15.0}}, "structure": {"cell": {"a": 6.345, "b": 4.009, "c": 7.371, "beta": 103.49}, "sites": [["Na", "2e", 0.2154, 0.25, 0.457], ["Se", "2e", 0.1266, 0.25, 0.8972], ["Br", "2e", 0.5621, 0.25, 0.2683], ["O", "2e", 0.9317, 0.25, 0.0471], ["O", "2e", 0.9717, 0.25, 0.6863]], "relaxed_in": "r²SCAN", "starting_structure": "a calculated one from the Alexandria database"}, "ground_state": {"method": "r²SCAN", "program": "our DFT code", "energy_above_hull_meV_per_atom": 53, "magnetic_order": "none"}, "run_times": {"this_property": ["Our DFT code, r²SCAN single point with Bader charges (10 atoms, 210 k-points): 25 s on 4 vCPUs (Intel Xeon)."]}}